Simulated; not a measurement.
{"material": "amorphous Sb₅₃Te₄₇", "family": "selector and phase-change alloys", "design": {"base": "Sb", "second": "Te", "second_percent": 47, "third": null, "third_percent": 0, "fourth": null, "fourth_percent": 0}, "nominal_atomic_percent": {"Sb": 53.0, "Te": 47.0}, "method": "One cell of this glass, which learned potentials quenched from the melt and DFT then relaxed. One cell's values scatter about the glass's. The melts were cooled under a load, which was chosen to bring six trial glasses near their measured densities. So fast a quench leaves more disorder than a real glass has, and the composition may really crystallise or unmix. The cells were relaxed in r²SCAN+rVV10 at one k-point, without spin, first by VASP and then more tightly by our DFT code, which moved this cell's atoms by up to 0.76 Å. The density, the neighbours, the spectrum and HSE06's levels are our DFT code's, of the cells as it left them. The moduli, the formation energy and any dielectric constant are VASP's, of the cells as VASP had left them. A cell counts as relaxed if no force is over 0.15 eV/Å. A learned potential proposes how the ions follow a strain or a field, and directions in which it slides are pinned. That can leave one cell's modulus a fifth too high. The moduli are Voigt's averages, an upper bound. Neighbours are counted within 0.4 Å of the sum of their covalent radii but not across four-membered rings, and their means are over the atoms. The mean bond length averages each kind of bond's median. The formation energy is from the elements' crystals and molecules, whose runs had their own cutoff and k-meshes, with no correction. The electrons' responses are plain r²SCAN's. The spectrum is our DFT code's, of independent electrons on a 2×2×2 mesh, with the empty bands raised by HSE06's shift. Tauc's line is fitted where α is 100,000 to 400,000 per cm. The index is at 1550 nm, from that spectrum alone. The index leaves out the defects' absorption, below the Tauc gap or under 0.25 eV in r²SCAN. A nearly gapless cell's index can be a fifth from the others'. In plain r²SCAN this cell's gap is 0.48 eV at Γ, but 0.20 eV on the spectrum's mesh, so a gap at Γ overstates its band gap.", "check_against_measurements": {"summary": "Against measurements on chalcogenide films and glasses, this method's mean error, and its root-mean-square error in a change, were: density 3% low and 4% (32 cases, and 1 with no value); Young's modulus 14% low and 20% (32 cases); index 7% high and 11% (18 cases); dielectric constant κ 4% high and 24% (8 cases, and 2 with no value); Tauc gap 22% low and 29% (27 cases). Over amorphous materials of all sorts, they were 1% high and 2% for 50 bond lengths, and 1% high and 13% for 53 coordination numbers. Between like materials the Tauc gap did no better than predicting no change. There were too few cases to judge dielectric constant κ. No formation energy or thermal conductivity was compared. The check didn't have our DFT code's relaxation, spectra and levels, so the errors with those are untested.", "properties": {"density": {"bar": "met", "least_change_taken_as_resolved": "10%"}, "Young's modulus": {"bar": "missed, with an error in a change of 20%, against a bar of 13% and 44% for predicting no change", "least_change_taken_as_resolved": "22%"}, "refractive index": {"bar": "missed, with an error in a change of 11%, against a bar of 3.5% and 22% for predicting no change", "least_change_taken_as_resolved": "13%"}, "mean bond length": {"bar": "missed, with an error in a change of 2.7% among films, against a bar of 2% and 22% for predicting no change", "least_change_taken_as_resolved": "4%"}, "mean coordination number": {"bar": "missed, with an error in a change of 13% (15% among films), against a bar of 10% and 69% for predicting no change", "least_change_taken_as_resolved": "17%"}}, "failed": {"Tauc gap, between like materials": "an error in a change of 29%, against a bar of 9% and 24% for predicting no change"}}, "atoms_in_the_cell": {"Sb": 54, "Te": 48}, "density_g_per_cm3": 5.957, "youngs_modulus_gpa": null, "mean_coordination": 2.882, "mean_bond_length_angstrom": 2.919, "formation_energy_ev_per_atom": 0.041, "refractive_index": 5.53, "tauc_gap_ev": 0.449, "bulk_modulus_gpa": null, "shear_modulus_gpa": null, "hse06_gap_between_levels_at_gamma_ev": 0.673, "failures": ["It gave no response to a field. As VASP had left it, its gap in r²SCAN is under 0.25 eV on the spectrum's finer mesh, which is too narrow for a finite field, and its response is left out."], "structure_from_the_learned_potential": {"cubic_cell_side_angstrom": 15.04, "positions_angstrom": {"Sb": [[10.015, 0.158, 12.355], [5.347, 5.511, 3.734], [11.393, 6.269, 2.495], [0.369, 13.437, 6.632], [14.193, 9.587, 11.027], [14.432, 3.03, 8.413], [9.526, 10.138, 11.017], [11.57, 3.787, 12.027], [1.742, 13.263, 11.846], [4.597, 5.515, 8.844], [0.412, 12.599, 2.089], [1.513, 5.467, 6.528], [11.319, 10.961, 13.293], [8.29, 15.016, 4.936], [3.585, 4.603, 0.887], [1.036, 9.109, 6.137], [8.61, 11.707, 6.974], [5.36, 2.301, 0.703], [4.328, 1.279, 6.115], [2.643, 1.692, 9.862], [2.746, 13.656, 0.663], [11.032, 13.252, 3.314], [11.05, 4.849, 7.641], [10.863, 12.726, 8.5], [12.573, 6.532, 5.907], [12.188, 13.58, 6.011], [12.989, 0.576, 0.408], [2.98, 10.537, 4.131], [3.468, 7.697, 3.195], [14.7, 12.236, 10.066], [7.192, 8.915, 5.231], [10.555, 3.085, 15.014], [11.744, 2.499, 4.146], [3.685, 0.723, 2.486], [12.888, 0.708, 9.083], [9.15, 5.457, 12.046], [3.019, 4.57, 12.951], [13.947, 9.818, 13.932], [10.697, 7.534, 10.733], [12.606, 10.829, 2.706], [6.012, 0.433, 11.553], [5.943, 11.711, 11.309], [5.874, 5.302, 12.33], [3.374, 8.731, 0.413], [10.5, 1.94, 10.128], [7.387, 14.793, 0.61], [7.82, 10.98, 0.563], [1.933, 8.922, 10.4], [0.605, 1.272, 14.54], [10.366, 9.001, 3.2], [7.374, 3.484, 2.536], [6.361, 13.698, 3.113], [9.131, 6.883, 8.353], [0.074, 5.865, 0.263]], "Te": [[9.646, 13.025, 14.904], [1.727, 7.364, 13.494], [3.569, 1.738, 12.684], [6.586, 8.208, 2.575], [14.231, 13.003, 14.591], [7.031, 14.055, 7.274], [0.003, 3.85, 13.281], [0.793, 6.746, 4.004], [0.852, 9.716, 1.571], [9.383, 5.589, 0.522], [3.61, 13.903, 9.804], [5.326, 2.209, 8.611], [7.263, 9.694, 12.811], [1.364, 1.08, 7.02], [14.486, 7.369, 7.919], [12.95, 3.565, 1.471], [1.38, 2.404, 2.0], [12.0, 10.137, 8.672], [3.48, 7.501, 6.904], [2.482, 13.392, 4.842], [3.302, 3.669, 4.857], [7.008, 2.472, 5.249], [7.26, 10.079, 8.844], [9.833, 9.036, 0.292], [8.302, 13.616, 10.712], [8.337, 11.576, 3.454], [1.861, 10.949, 8.347], [7.888, 2.1, 13.087], [12.769, 7.183, 14.343], [5.651, 6.454, 14.908], [13.569, 14.992, 3.119], [12.996, 5.204, 9.886], [9.952, 4.851, 4.552], [3.104, 10.686, 12.336], [14.94, 1.019, 11.157], [7.95, 4.494, 9.665], [13.957, 3.729, 5.592], [5.032, 10.585, 6.078], [12.389, 13.178, 11.776], [13.7, 10.831, 5.318], [2.074, 4.825, 9.944], [10.794, 1.037, 6.599], [5.202, 7.531, 10.778], [6.769, 6.216, 6.135], [4.443, 11.58, 1.696], [5.465, 13.543, 13.639], [10.584, 8.869, 6.324], [9.457, 1.359, 2.152]]}}, "structure_relaxed_by_dft": {"cubic_cell_side_angstrom": 15.241, "positions_angstrom": {"Sb": [[10.241, 0.071, 12.433], [5.356, 5.726, 3.853], [11.554, 6.547, 2.839], [0.163, 13.115, 6.717], [14.762, 9.42, 11.28], [14.718, 2.924, 8.311], [9.715, 10.187, 11.362], [12.037, 3.769, 12.044], [1.971, 13.298, 12.096], [4.808, 5.439, 9.084], [0.341, 12.907, 1.98], [1.488, 5.662, 7.1], [11.522, 11.015, 13.56], [8.19, 0.035, 4.946], [3.405, 4.348, 1.082], [0.982, 9.127, 5.894], [8.22, 11.968, 7.052], [5.327, 2.19, 0.843], [4.127, 1.489, 6.117], [2.632, 1.515, 10.006], [2.832, 13.763, 0.679], [11.009, 13.601, 3.25], [11.209, 5.092, 7.752], [10.492, 13.389, 8.198], [12.633, 7.01, 6.18], [12.196, 14.008, 5.885], [13.144, 0.423, 15.24], [2.871, 10.72, 3.917], [3.316, 7.751, 3.165], [0.061, 12.047, 10.269], [7.247, 9.144, 5.086], [10.89, 3.313, 0.198], [11.766, 2.761, 4.417], [3.68, 0.56, 2.605], [13.212, 0.586, 9.164], [9.682, 5.498, 12.189], [3.134, 4.64, 13.463], [14.128, 9.755, 14.088], [10.997, 7.674, 10.777], [12.637, 11.148, 2.808], [6.174, 0.426, 11.839], [6.244, 11.796, 11.572], [6.088, 4.882, 11.567], [4.235, 8.244, 0.346], [10.863, 1.876, 10.24], [7.573, 15.134, 0.615], [7.93, 11.233, 0.585], [2.346, 8.708, 11.292], [0.61, 1.247, 14.573], [10.391, 9.272, 3.339], [7.264, 3.575, 2.572], [6.385, 13.949, 3.087], [9.298, 7.175, 8.512], [14.983, 5.721, 0.296]], "Te": [[9.727, 13.302, 15.099], [1.913, 7.497, 13.901], [3.716, 1.752, 12.879], [6.734, 8.111, 2.488], [14.393, 13.249, 14.489], [6.874, 14.444, 7.335], [0.243, 3.884, 13.364], [0.713, 6.855, 3.802], [0.736, 10.125, 1.801], [9.683, 5.752, 0.795], [3.806, 14.09, 10.061], [5.243, 2.24, 8.575], [7.454, 9.726, 13.15], [1.438, 0.764, 7.272], [14.639, 7.84, 7.989], [13.361, 3.818, 1.707], [1.312, 2.158, 1.993], [11.98, 11.213, 9.209], [3.334, 7.83, 6.868], [1.978, 13.485, 4.608], [3.159, 3.98, 5.138], [6.974, 2.565, 5.231], [7.206, 10.258, 9.065], [9.969, 9.275, 0.497], [8.51, 13.696, 10.846], [8.281, 11.809, 3.482], [1.883, 11.224, 7.993], [8.248, 1.972, 13.314], [12.877, 7.213, 14.332], [5.686, 5.898, 15.071], [13.363, 0.124, 2.812], [13.306, 5.182, 9.916], [9.981, 5.083, 4.769], [3.444, 10.871, 12.788], [15.188, 0.671, 11.315], [8.364, 4.351, 9.947], [14.123, 3.841, 5.685], [5.066, 10.682, 5.98], [12.631, 12.856, 11.546], [13.539, 11.046, 5.487], [2.149, 5.104, 9.9], [10.871, 1.273, 6.633], [5.623, 7.571, 10.906], [6.704, 6.515, 6.202], [4.381, 11.616, 1.616], [5.744, 13.725, 13.902], [10.781, 9.11, 6.858], [9.555, 1.639, 2.194]]}}, "structure_as_vasp_had_left_it": {"cubic_cell_side_angstrom": 15.221, "positions_angstrom": {"Sb": [[10.169, 0.072, 12.359], [5.457, 5.771, 3.797], [11.5, 6.412, 2.686], [0.376, 13.221, 6.8], [14.668, 9.538, 11.316], [14.656, 2.95, 8.41], [9.624, 10.186, 11.304], [11.975, 3.714, 12.043], [1.899, 13.471, 12.142], [4.695, 5.397, 9.135], [0.366, 12.741, 1.994], [1.529, 5.608, 6.667], [11.438, 10.977, 13.53], [8.212, 0.018, 4.97], [3.48, 4.533, 1.066], [1.1, 9.274, 6.212], [8.27, 11.963, 6.985], [5.364, 2.296, 0.797], [4.122, 1.353, 6.201], [2.61, 1.754, 10.131], [2.857, 13.731, 0.72], [11.068, 13.468, 3.176], [11.219, 5.133, 7.696], [10.592, 13.334, 8.114], [12.664, 7.121, 6.193], [12.374, 13.735, 5.811], [13.284, 0.311, 15.146], [2.959, 10.671, 4.035], [3.315, 7.72, 3.317], [15.194, 12.176, 10.331], [7.315, 9.103, 5.135], [10.834, 3.126, 0.088], [11.79, 2.666, 4.438], [3.741, 0.635, 2.583], [13.125, 0.589, 9.131], [9.644, 5.481, 12.162], [3.169, 4.865, 13.398], [14.016, 9.709, 14.163], [10.974, 7.683, 10.789], [12.585, 11.001, 2.609], [6.067, 0.401, 11.719], [6.136, 11.814, 11.524], [6.109, 5.008, 11.612], [3.55, 8.557, 0.409], [10.765, 1.896, 10.175], [7.585, 15.153, 0.555], [7.879, 11.251, 0.483], [2.282, 8.905, 11.241], [0.77, 1.288, 14.659], [10.337, 9.166, 3.15], [7.343, 3.556, 2.601], [6.426, 13.943, 3.051], [9.296, 7.195, 8.496], [14.868, 5.671, 0.348]], "Te": [[9.757, 13.281, 15.035], [1.66, 7.411, 13.699], [3.787, 1.872, 12.836], [6.654, 8.18, 2.53], [14.512, 13.064, 14.454], [6.868, 14.407, 7.336], [0.228, 3.84, 13.429], [0.709, 6.789, 4.063], [0.912, 9.892, 1.707], [9.579, 5.572, 0.713], [3.831, 14.143, 10.094], [5.232, 2.256, 8.618], [7.352, 9.695, 13.08], [1.404, 0.697, 7.362], [14.646, 7.767, 8.085], [13.292, 3.698, 1.696], [1.329, 2.205, 2.088], [11.958, 11.093, 9.172], [3.428, 7.788, 6.863], [2.074, 13.481, 4.593], [3.242, 3.83, 5.027], [6.948, 2.518, 5.263], [7.223, 10.25, 8.999], [9.805, 9.168, 0.346], [8.45, 13.646, 10.76], [8.311, 11.758, 3.407], [2.071, 11.277, 8.178], [8.25, 2.009, 13.289], [12.756, 7.12, 14.318], [5.453, 6.323, 15.0], [13.499, 15.185, 2.729], [13.291, 5.161, 9.935], [10.023, 4.99, 4.747], [3.356, 10.943, 12.877], [15.142, 0.739, 11.376], [8.312, 4.404, 9.889], [14.109, 3.797, 5.754], [5.14, 10.67, 6.05], [12.541, 12.879, 11.52], [13.596, 11.017, 5.246], [2.105, 4.965, 10.063], [10.911, 1.144, 6.629], [5.514, 7.644, 10.817], [6.731, 6.473, 6.23], [4.473, 11.598, 1.732], [5.714, 13.716, 13.844], [10.803, 9.191, 6.897], [9.554, 1.55, 2.202]]}}, "notes_on_the_results": {"why_null": "Values of youngs_modulus_gpa, bulk_modulus_gpa and shear_modulus_gpa that aren't known to be sound are left out."}, "run_times": ["melt and quench on a learned NEP in LAMMPS, and an anneal on PET-MAD-S 1.6, 6 runs (98 to 102 atoms): 851 to 1,510 s each on 4 vCPUs (AMD EPYC, Intel Xeon).", "r²SCAN+rVV10 relaxation in our DFT code, 5 runs (98 to 102 atoms): 91 to 277 s each on 8 vCPUs (Intel Xeon).", "r²SCAN optical spectrum and HSE06 levels in our DFT code, 5 runs (98 to 102 atoms): 165 to 487 s each on 16 vCPUs (Intel Xeon)."]}